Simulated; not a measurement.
{"formula": "NbBr5", "space_group": "P-1", "property": "relaxed structure and ground state", "method": {"name": "BEEF-vdW", "program": "VASP 6.6.1", "in_general": "The crystal is relaxed with density functional theory in VASP, a plane-wave PAW code, using BEEF-vdW, a nonlocal van der Waals functional that was trained on molecules, solids and surfaces, with spin. DFT starts from a learned potential's guess (PET-MAD or PET-OMat) where that lies near the starting structure, and from the starting structure too where the guess goes far. A few collinear magnetic orders are tried wherever a moment survives, and the relaxation keeps the starting symmetry unless such an order lowers it. All this is at 0 K, for perfectly ordered crystals, without zero-point energy, spin–orbit coupling or a Hubbard U. VASP gives the energies, forces and stresses, and our own optimiser moves the atoms and the cell, with the stress corrected for the finite cutoff."}, "values": {"volume_Å3_per_atom": 36.66, "density_g_per_cm3": 3.72, "formation_energy_eV_per_atom": -0.898, "band_gap_eV": 1.6, "least_direct_gap_eV": 1.64, "magnetic_order": "none"}, "structure": {"cell": {"a": 6.925, "b": 7.523, "c": 10.161, "alpha": 109.34, "beta": 91.16, "gamma": 116.07}, "sites": [["Nb", "2i", 0.1026, 0.2166, 0.2185], ["Br", "2i", 0.0724, 0.8183, 0.578], ["Br", "2i", 0.1174, 0.6313, 0.8534], ["Br", "2i", 0.2318, 0.1767, 0.958], ["Br", "2i", 0.2966, 0.014, 0.2453], ["Br", "2i", 0.4329, 0.5638, 0.3233]], "relaxed_in": "BEEF-vdW", "starting_structure": "a measured one from the Crystallography Open Database", "before_relaxation": {"space_group": "P-1", "cell": {"a": 6.461, "b": 7.031, "c": 9.584, "alpha": 108.84, "beta": 90.89, "gamma": 116.16}, "sites": [["Nb", "2i", 0.1066, 0.2225, 0.2237], ["Br", "2i", 0.0778, 0.815, 0.5637], ["Br", "2i", 0.1233, 0.6183, 0.8526], ["Br", "2i", 0.2479, 0.1873, 0.9552], ["Br", "2i", 0.3074, 0.0057, 0.2482], ["Br", "2i", 0.4542, 0.5844, 0.3336]]}}, "measured": ["Measured at 215 K: a = 6.461 Å, b = 7.031 Å, c = 9.584 Å, α = 108.84°, β = 90.89° and γ = 116.16° (Tragl and Meyer, Zeitschrift für Kristallographie - New Crystal Structures 222, 161, 2007; COD 8102968). The relaxed volume is 21.1% larger. In the measured cell, the relaxed fractional coordinates put every atom within 0.15 Å of its measured place."], "notes_on_the_results": {"notes": ["Relaxed NbBr₅: space group P-1, 12 atoms in the primitive cell, 36.66 Å³ per atom, 3.72 g/cm³", "Neighbours: Nb has 6 Br at 2.45 to 2.78 Å [NbBr₆ octahedron, uneven bonds, angles 78 to 103°]. Br1 has 1 Nb at 2.45 Å. Br2 has 1 Nb at 2.49 Å. Br3 has 2 Nb at 2.76 and 2.78 Å (102° apart). Br4 has 1 Nb at 2.50 Å. Br5 has 1 Nb at 2.45 Å.", "The strongest bonds, judged by their lengths, form separate Nb₂Br₁₀ groups, and the shortest contact between those is Br–Br at 4.03 Å.", "Formation energy: −0.898 eV per atom, from bcc Nb (space group Im-3m) and solid Br₂ (space group Cmce).", "Magnetism: no moments survive from a start with parallel spins.", "Band gap (BEEF-vdW): 1.60 eV, indirect, from a point near k = (0.19, −0.29, 0.15) to a point near k = (0.31, 0.21, −0.35). The least direct gap is 1.64 eV, at a point near k = (0.25, −0.3, 0.19). Here k is in the reciprocal axes of the conventional cell."]}, "run_times": {"this_calculation": ["VASP, BEEF-vdW single point (12 atoms, 18 k-points, spin-polarised, light settings): 2.5 min on 16 vCPUs (Intel Xeon).", "The learned potential PET-OMat, finite-difference Hessian to precondition DFT's relaxation, 2 runs (12 atoms): 8 to 10 s each on 4 vCPUs (Intel Xeon).", "VASP, BEEF-vdW relaxation, 2 runs (12 atoms): 7.8 min (18 k-points, 5 steps) and 14 min (60 k-points, 3 steps) on 16 vCPUs.", "VASP, BEEF-vdW single point with band energies (12 atoms, 24 k-points, bands at 221 k-points): 8.2 min on 16 vCPUs (AMD EPYC).", "Together these used 8.6 vCPU-hours."]}}